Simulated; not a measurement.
{"formula": "Cu2Ti0.75La0.25In", "space_group": "Fm-3m", "property": "random alloy", "of": {"alloy": "Cu2Ti1-xLaxIn", "x": 0.25}, "method": {"name": "r²SCAN on a special quasirandom cell of 64 atoms, at 0 K and without the entropy of mixing", "program": "The DFT code, and icet 4.0 for the arrangement", "known_error": "We have no test on such alloys, and in our tests on eight alloys of two metals, the mixing energy missed the measured or fitted one by 17 meV per atom on average, and by 48 in Cu–Au."}, "notes": ["The cell holds only 4 La atoms, so it is a rough stand-in for a random alloy.", "The distances are means over each shared site's 8 nearest atoms."], "structure": {"cell": {"a": 6.371}, "sites": [["Cu", "8c", 0.25, 0.25, 0.25], [{"Ti": 0.75, "La": 0.25}, "4a", 0, 0, 0], ["In", "4b", 0.5, 0.5, 0.5]], "relaxed_in": "r²SCAN", "starting_structure": "one between the relaxed Cu2TiIn and LaCu2In, both begun in the structure of Cu2TiIn, which is a measured one from the Crystallography Open Database"}, "values": {"mixing_energy_meV_per_atom": 36.2, "interaction_parameter_eV_per_shared_site": 0.773, "formation_energy_eV_per_atom": -0.155, "density_g_per_cm3": 8.03, "volume_Å3_per_atom": 16.16, "volume_above_vegards_law_percent": 0.5, "mean_nearest_neighbour_distances_Å": {"Cu–Ti": 2.71, "Cu–La": 2.92}}, "ground_state": {"method": "r²SCAN", "program": "dft", "energy_above_hull_meV_per_atom": 96}, "notes_on_the_results": {"notes": ["Among measured and predicted phases the hull is of TiCu4 (Pnma), LaCuIn3 (I4mm), Ti2Cu2In (P4_2/mnm) and Cu, and lies 60 meV per atom below the end members in this structure, from which the mixing energy is taken.", "The mixing energy takes the end members on the cell's own k-points, and would be 36.2 meV per atom with them on their usual meshes. In our tests on small cells of metals, the k-points left errors of up to 4 meV per atom in the mixing energy.", "Neither end member was found to have moments, and the cell was calculated without spin. Another cell, which was started with parallel spins on Ti, gave a mixing energy of 36.2 meV per atom, at x = 0.25.", "The structure is the supercell's average, in Cu2TiIn's symmetry, and the atoms lie up to 0.41 Å from its sites. A learned potential took the relaxation's first steps, and DFT finished it.", "The formation energy is relative to fcc Cu, double hcp La, ω-Ti (lower in r²SCAN than its usual form) and tetragonal In."]}, "run_times": {"this_property": ["r²SCAN single point, 7 runs: from 2 s (4 atoms, 8×8×8 k-mesh, light settings) to 8 s (8 atoms, 256 k-points, spin-polarised, light settings) on 4 vCPUs, summing to 41 s.", "r²SCAN relaxation, 2 runs (4 atoms): 5 s (15×15×15 k-mesh, 2 steps) and 10 s (9×9×9 k-mesh, 4 steps) on 4 vCPUs (AMD EPYC).", "r²SCAN single point with band energies (4 atoms, 9×9×9 k-mesh, bands at 132 k-points): 4 s on 4 vCPUs (AMD EPYC).", "The learned potential PET-MAD, first guess at the structure, which DFT may not use (4 atoms): 10 s on 4 vCPUs (AMD EPYC).", "r²SCAN single point, 10 runs: from 4 s (4 atoms, 5×5×5 k-mesh, spin-polarised) to 19 s (4 atoms, 1,536 k-points) on 4 vCPUs (AMD EPYC), summing to 81 s.", "r²SCAN single point, 2 runs (64 atoms, 96 k-points): 4.3 to 5.1 min each on 16 vCPUs (AMD EPYC).", "r²SCAN relaxation, 2 runs (4 atoms, 4 steps): 7 s (8×8×8 k-mesh) and 12 s (14×14×14 k-mesh) on 4 vCPUs (AMD EPYC).", "r²SCAN relaxation, 3 runs (64 atoms, 48 k-points, 4 steps): from 3.7 min to 9.7 min (spin-polarised) on 16 vCPUs (AMD EPYC), summing to 22 min.", "r²SCAN single point with band energies (4 atoms, 8×8×8 k-mesh, bands at 108 k-points): 6 s on 4 vCPUs (AMD EPYC).", "The learned potential PET-OMat, relaxations of the shaken end members, with the choice of their supercell (64 atoms): 24 s on 4 vCPUs (AMD EPYC).", "icet and the learned potential PET-OMat, search for a special quasirandom structure, and its relaxation to start DFT from (64 atoms): 35 s on 4 vCPUs (AMD EPYC).", "Together these used 8.7 vCPU-hours.", "Its runs, timed or not, include those on its pure end members."]}}